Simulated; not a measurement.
{"formula": "C8H7BrO2", "space_group": "P2_1", "property": "refractive index and optical absorption", "method": {"name": "r²SCAN+rVV10 by independent particles, moved to HSE06's gap, without excitons, local fields, phonons or spin–orbit coupling", "program": "dft", "known_error": "In our tests on three crystals of molecules or rare-gas atoms the refractive index was 6 to 9% too high, partly because their relaxed cells are denser than the measured ones."}, "notes": ["Local fields, which are strong in a molecule or a molecular ion, would lower the index most along its bonds, and can halve the birefringence, though they hardly changed a carbonate's.", "The onsets rest on HSE06's gap, which is too narrow in such crystals, and leave out excitons, which lower a real edge and so take back much of that error, or reverse it. In our two tests, that gap lay 0.3 and 0.4 eV above the measured edge of absorption.", "Coordinates of k are in the reciprocal axes of the conventional cell.", "The remaining notes are on the crystal's structure and ground state.", "In a crystal of molecules, the gap in r²SCAN+rVV10 was typically 35 to 45% narrower than by G₀W₀ in our tests."], "structure": {"cell": {"a": 4.548, "b": 5.292, "c": 15.357, "beta": 94.69}, "sites": [["C", "2a", 0.0186, 0, 0.2589], ["C", "2a", 0.0588, 0.8503, 0.333], ["C", "2a", 0.0931, 0.1247, 0.659], ["C", "2a", 0.1883, 0.4274, 0.8077], ["C", "2a", 0.2979, 0.0537, 0.7264], ["C", "2a", 0.3496, 0.8132, 0.0567], ["C", "2a", 0.3504, 0.2048, 0.8007], ["C", "2a", 0.4194, 0.6301, 0.1307], ["H", "2a", 0.0142, 0.8617, 0.9708], ["H", "2a", 0.0566, 0.0098, 0.6008], ["H", "2a", 0.1431, 0.1722, 0.2525], ["H", "2a", 0.2195, 0.5469, 0.8651], ["H", "2a", 0.2952, 0.9972, 0.0839], ["H", "2a", 0.4224, 0.8807, 0.7211], ["H", "2a", 0.4472, 0.3398, 0.9765], ["O", "2a", 0.1189, 0.7192, -0.0005], ["O", "2a", 0.2885, 0.428, 0.1328], ["Br", "2a", 0.3186, 0.9678, 0.4274]], "relaxed_in": "r²SCAN+rVV10", "starting_structure": "a measured one from the Crystallography Open Database"}, "values": {"refractive_index_at_long_wavelengths": 1.82, "electronic_permittivity": 3.33, "refractive_index_at_589_nm": 1.89, "refractive_index_at_589_nm_by_polarisation": {"at 37° from a": 1.64, "along b": 1.86, "at 42° from c": 2.13}, "birefringence_at_long_wavelengths": 0.411, "birefringence_at_589_nm": 0.486, "abbe_number": 17, "onset_of_direct_absorption_at_1_per_μm_eV": 4.05, "onset_above_band_gap_eV": 0.29, "onset_of_direct_absorption_at_10_per_μm_eV": 4.06, "direct_absorption_at_589_nm_per_μm": 0, "efficiency_of_an_ideal_solar_cell_0.5_μm_thick_by_direct_absorption_percent": 0.0}, "ground_state": {"method": "r²SCAN+rVV10", "program": "dft", "energy_above_hull_meV_per_atom": 235, "magnetic_order": "none"}, "notes_on_the_results": {"notes": ["Every transition is moved up by 0.77 eV, which makes the least direct gap 4.05 eV, as in HSE06. The band gap in HSE06 is 3.76 eV, and without phonons nothing is absorbed between the two.", "The transition across r²SCAN+rVV10's least direct gap, at a point near k = (0.5, 0.45, −0.45), is allowed: its Kane energy 2|p|²/m is 1.37 eV, as a mean over polarisations. Several states lie at each end, and the Kane energy is summed over those at one end.", "Some polarisation reaches 1 per μm at 4.05 eV, and at 4.18 eV all of them do, a spread of 0.13 eV. The first polarisation lies at 44° from a and the last at 41° from c, 88° apart.", "Up to 11 eV, the mean ε₂, smoothed by 0.1 eV, has 5 peaks, of which the lowest in energy and the most prominent are 4.8 at 4.5 eV, 2.6 at 6.0 eV, 3.0 at 7.4 eV and 3.7 at 9.2 eV.", "The remaining notes are on the crystal's structure and ground state.", "Its volume ends 7% smaller than in the measured structure from which it began. The calculation leaves out thermal and zero-point expansion."]}, "run_times": {"this_property": ["HSE06 single point with band energies (36 atoms, 18 k-points, bands at 8 k-points): 26 s on 16 vCPUs (AMD EPYC).", "r²SCAN+rVV10 single point with independent-particle optics (36 atoms, 48 k-points, 12-point k-mesh for the optics, 147 bands, k·p interpolation between the k-points): 20 s on 16 vCPUs (AMD EPYC).", "r²SCAN+rVV10 single point with independent-particle optics (36 atoms, 48 k-points, 1 k-point for the optics, 52 empty bands): 18 s on 16 vCPUs (AMD EPYC).", "Together these used 17 vCPU-minutes."]}}